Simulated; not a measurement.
{"formula": "Ni5SbTe2", "space_group": "I4/mmm", "property": "plasma frequency and Fermi velocity", "method": {"name": "r²SCAN+rVV10", "program": "The DFT code and BoltzTraP2 26.3.1", "known_error": "In our tests on 28 metals, its plasma frequencies missed the measured ones by 13% in the median and were mostly too high, most of all in the magnets Fe and FeSn, at 1.7 and 2.6 times the measured."}, "notes": ["BoltzTraP2 interpolated the bands from 387 irreducible k-points. The sums over the Fermi surface are at 300 K, without spin–orbit coupling. The plasma frequency is Drude's, unscreened. All electrons are taken to have one mean free path λ, which isn't calculated. Correlations that make electrons heavier are left out."], "values": {"plasma_frequency_eV": 3.81, "rms_fermi_velocity_1e5_m_per_s": 3.94, "resistivity_times_mean_free_path_1e-16_ohm_m2": 13.8, "lowest_plasma_frequency_eV": 1.56, "highest_plasma_frequency_eV": 4.53, "resistivity_times_mean_free_path_along_best_axis_1e-16_ohm_m2": 9.8, "resistivity_times_mean_free_path_along_worst_axis_1e-16_ohm_m2": 79.7}, "structure": {"cell": {"a": 3.775, "c": 18.958}, "sites": [["Ni", "2a", 0, 0, 0], ["Ni", "8g", 0, 0.5, 0.0918], ["Sb", "2b", 0, 0, 0.5], ["Te", "4e", 0, 0, 0.177]], "relaxed_in": "r²SCAN+rVV10", "starting_structure": "a calculated one from the Alexandria database"}, "ground_state": {"method": "r²SCAN+rVV10", "program": "dft", "energy_above_hull_meV_per_atom": 0, "magnetic_order": "none"}, "notes_on_the_results": {"notes": ["The plasma frequency is 4.53 eV in the ab plane and 1.56 along c, with a root mean square of 3.81. On their own k-mesh, these sums have 0.60 states per eV and atom at the Fermi level.", "The resistivity times λ is 9.80 × 10⁻¹⁶ Ω m² in the ab plane and 79.7 along c, with a harmonic mean of 13.8."]}, "run_times": {"this_property": ["r²SCAN+rVV10 single point with band energies (8 atoms, 512 k-points, bands at 65 k-points): 24 s on 4 vCPUs (AMD EPYC).", "r²SCAN+rVV10 single point with band energies, 4 runs (8 atoms, 512 k-points): from 12 s (bands at 157 k-points) to 17 s (bands at 320 k-points) on 16 vCPUs (AMD EPYC), summing to 60 s.", "BoltzTraP2, band interpolation and Boltzmann transport, 3 runs (8 atoms, 6 bands): from 4 s (65 irreducible k-points) to 7 s (387 irreducible k-points) on 4 vCPUs (AMD EPYC), summing to 17 s.", "Together these used 19 vCPU-minutes."]}}